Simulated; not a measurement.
{"formula": "CuC5NH3I4", "space_group": "P-1", "property": "effective masses", "method": {"name": "r²SCAN+rVV10 without spin–orbit coupling or phonons, as the bare bands' conductivity masses, averaged over each edge's carriers at 300 K", "program": "The DFT code and BoltzTraP2 26.3.1", "known_error": "In our tests against HSE06 with spin–orbit coupling, r²SCAN's mean masses were 8% off for the electrons of 12 semiconductors and 13% off for the holes of nine, which were mostly too light."}, "notes": ["A carrier's mass is the harmonic mean over directions.", "The distance to the next band is the least at one k-point, among the states within 0.1 eV of the edge.", "Spin–orbit coupling on its heavy atoms can change the masses markedly.", "Values are capped at 50 mₑ. A heavier mass is only rough, and the interpolation's noise can make it far too light.", "Coordinates of k are in the reciprocal axes of the conventional cell.", "The remaining notes are on the crystal's structure and ground state.", "r²SCAN binds monovalent Cu in halides too weakly against divalent Cu and the metal, by 0.3 to 0.5 eV for each Cu atom in our tests against measurement. So it makes the real CuCl, CuBr and CuI unstable, and halides with less Cu too stable.", "r²SCAN+rVV10 puts Cu's and Ag's filled d levels too high, so such a compound's gap is typically 0.6 to 1.1 eV too narrow, and can close."], "values": {"electron_mass_mₑ": 1.5, "electron_masses_by_direction_mₑ": {"at 16° from c": 0.54, "at 17° from the normal to the bc plane": 6.8, "normal to the ac plane": 43}, "electron_density_of_states_mass_mₑ": 2.9, "effective_density_of_conduction_states_at_300_K_per_cm3": 1.3e+20, "conduction_bottom_at": "zone-boundary point k = (0.5, 0, 0)", "distance_to_the_next_conduction_band_eV": 0.58, "hole_mass_mₑ": 1.7, "hole_masses_by_direction_mₑ": {"at 11° from a": 0.63, "at 12° from c": 5.2, "normal to the ac plane": "over 50"}, "hole_density_of_states_mass_mₑ": 3.1, "effective_density_of_valence_states_at_300_K_per_cm3": 1.4e+20, "valence_top_at": "zone-boundary point k = (0, 0.5, 0.5)", "distance_to_the_next_valence_band_eV": 0.16}, "structure": {"cell": {"a": 4.148, "b": 11.149, "c": 12.092, "alpha": 79.71, "beta": 88.71, "gamma": 83.25}, "sites": [["Cu", "2i", 0.2309, 0.0809, 0.4828], ["C", "2i", 0.0134, 0.335, 0.3769], ["C", "2i", 0.0302, 0.5624, 0.7074], ["C", "2i", 0.1011, 0.4331, 0.1866], ["C", "2i", 0.2788, 0.324, 0.1705], ["C", "2i", 0.3204, 0.2248, 0.2586], ["N", "2i", 0.1861, 0.2303, 0.3598], ["H", "2i", 0.0657, 0.5115, 0.119], ["H", "2i", 0.091, 0.6646, 0.5402], ["H", "2i", 0.46, 0.139, 0.2481], ["I", "2i", 0.0706, 0.9701, 0.1134], ["I", "2i", 0.2884, 0.4, 0.6721], ["I", "2i", 0.2878, 0.8893, 0.388], ["I", "2i", 0.4727, 0.3031, 0.0133]], "relaxed_in": "r²SCAN+rVV10", "starting_structure": "a measured one from the Crystallography Open Database"}, "ground_state": {"method": "r²SCAN+rVV10", "program": "dft", "energy_above_hull_meV_per_atom": 282, "magnetic_order": "none"}, "notes_on_the_results": {"notes": ["Holes, whose edge lies at the zone-boundary point k = (0, 0.5, 0.5): 0.63 mₑ at 11° from a, 5.16 at 12° from c and 260 normal to the ac plane, with a harmonic mean of 1.67. Their density-of-states mass, with all bands and valleys, is 3.11 mₑ. At the edge's own wavevector, the next band lies 0.34 eV lower. Among the states within 0.1 eV of the edge, that vertical distance falls to about 0.16 eV."]}, "run_times": {"this_property": ["r²SCAN+rVV10 single point with band energies, 6 runs (28 atoms, 20 k-points): from 13 s (bands at 7 k-points) to 45 s (bands at 320 k-points) on 16 vCPUs (AMD EPYC), summing to 3.4 min.", "BoltzTraP2, band interpolation and Boltzmann transport (28 atoms, 5 bands, 578 irreducible k-points): 23 s on 4 vCPUs (AMD EPYC).", "Together these used 55 vCPU-minutes."]}}